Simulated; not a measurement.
{"formula": "AsSCl", "space_group": "P2_1/c", "property": "relaxed structure and formation energy", "method": {"name": "r²SCAN+rVV10", "program": "dft", "known_error": "On crystals of molecules or chains in our tests, it missed measured formation enthalpies by 0.07 eV per atom and volumes by 3% on average. Its competing phases and elements may have used any of our builds. Put on one zero, their energies agreed within 0.13 meV per atom in nine of ten, but about one magnetic run in fifty ended in another state."}, "notes": ["The hull is built from a list of measured and predicted phases of these elements, in the same method. Most of those were relaxed by a learned potential and then loosely by DFT, which in a few left the potential's cell as it was.", "The formation energy is relative to grey As, orthorhombic S₈ and Cl₂ molecules.", "The gap in r²SCAN+rVV10 is typically 20 to 30% too narrow, by our tests."], "caution": "Some of these results are doubtful; see the notes after them.", "structure": {"cell": {"a": 8.119, "b": 4.12, "c": 11.608, "beta": 130.14}, "sites": [["As", "4e", 0.2248, 0.1682, 0.3669], ["S", "4e", 0.0874, 0.5437, 0.1815], ["Cl", "4e", 0.3432, 0.0233, 0.0696]], "relaxed_in": "r²SCAN+rVV10", "before_relaxation": {"source": "a calculated one from the Open Quantum Materials Database", "space_group": "P2_1/c", "cell": {"a": 8.703, "b": 4.123, "c": 12.574, "beta": 132.65}, "sites": [["As", "4e", 0.2203, 0.1766, 0.3643], ["S", "4e", 0.0806, 0.5603, 0.1849], ["Cl", "4e", 0.3482, 0.0075, 0.0598]]}}, "values": {"formation_energy_eV_per_atom": -0.492, "energy_above_hull_meV_per_atom": 6, "cohesive_energy_eV_per_atom": 2.98, "band_gap_eV": 2.3, "gap_is_direct": false, "least_direct_gap_eV": 2.47, "density_g_per_cm3": 3.19, "volume_Å3_per_atom": 24.74, "magnetic_order": "none", "dimensions_of_bonding": 1, "is_polar": false, "nearest_neighbours_Å": {"As–Cl": 2.27, "As–S": 2.27}, "neighbours": {"As": "1 Cl at 2.27 Å and 2 S at 2.27 Å [AsClS₂ trigonal pyramid]", "S": "2 As at 2.27 Å (100° apart)", "Cl": "1 As at 2.27 Å"}, "lowest_mixture_of_other_formulas": [{"formula": "As2S3", "space_group": "P2_1/c", "share_of_atoms": 0.556, "formation_energy_eV_per_atom": -0.172, "structure_is_from": "the Materials Project"}, {"formula": "AsCl3", "space_group": "P2_12_12_1", "share_of_atoms": 0.444, "formation_energy_eV_per_atom": -0.905, "structure_is_from": "the Materials Project"}], "energy_above_that_mixture_meV_per_atom": 6}, "notes_on_the_results": {"notes": ["DFT reaches this structure both by itself and after a learned potential has taken the relaxation's first steps. No distortion of lower symmetry was looked for, except any that an order of spins or orbitals brings, so the crystal may be unstable against one.", "Through its 2 S and 1 Cl, As shares corners with 2 As (As–S–As 100°).", "The strongest bonds, judged by their lengths, form chains, and the shortest contact between those is As–Cl at 3.41 Å.", "Learned potentials relaxed some other structures of this formula and put them higher, and DFT didn't calculate them, so one may still be lower.", "No moments survive from a start with parallel spins.", "The band gap is indirect, from a point near k = (0, 0.17, 0) to the zone-boundary point k = (0.5, 0, 0). The least direct gap lies at the zone-boundary point k = (0.5, 0, 0). Here k is in the reciprocal axes of the conventional cell."]}, "run_times": {"relaxation_and_ground_state": ["The learned potential PET-MAD, first guess at the structure, which DFT may not use (12 atoms): 17 s on 4 vCPUs (AMD EPYC).", "r²SCAN+rVV10 single point, 2 runs (12 atoms, 36 k-points, spin-polarised): 9 to 27 s each on 4 vCPUs.", "r²SCAN+rVV10 relaxation, 4 runs (12 atoms): from 9 s (24 k-points, 7 steps) to 11 s (140 k-points, 2 steps) on 16 vCPUs (Intel Xeon), summing to 40 s.", "r²SCAN+rVV10 single point with band energies, 2 runs (12 atoms, 36 k-points): 5 s (bands at 41 k-points) and 11 s (bands at 93 k-points) on 16 vCPUs.", "Together these used 18 vCPU-minutes."]}}